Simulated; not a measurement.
{"film": "amorphous In–Zn oxide (In:Zn = 2:1)", "defect": "an oxygen vacancy", "method": "Plane-wave PAW DFT in VASP 6.6.1, with the potentials In_d, Ga_d_GW, Zn, O and H, at 450 eV, in a periodic amorphous cell of about 72 metal atoms, made self-consistent at the one k-point (¼, ¼, ¼). Each run begins with a rough one in PBEsol, which in a charged cell gives a BRMIX warning, as it starts from neutral atoms. Every run is a single point at a structure that r²SCAN relaxed in our DFT code, in a cell that a learned potential had quenched. A defect's structure is a minimum from a search about one site. It needn't be the lowest there, nor its charge the stable one. The cell has one defect for about 100 O, and a uniform background cancels any charge. Its O are matched to the perfect film's by the least movement, which also names any vacant site, and a distance from the defect is from the nearest of that site and its H. r²SCAN and LAK are meta-GGAs, and HSE06 is a screened hybrid. A quadrupole coupling, as NMR sees it, is C_Q = eQV_zz/h, where V_zz is the largest principal value in size of the electric field gradient at the nucleus, with the atoms at rest and no spin. η is that tensor's asymmetry, from 0 to 1, and near 1 the sign of C_Q means little. Q is 2.85783 for ²H, −25.58 for ¹⁷O, 772 for ¹¹⁵In, 107 for ⁷¹Ga and 122 for ⁶⁷Zn, in mb (Pyykkö, Mol. Phys. 116, 1328, 2018), the last good to 8%. The cores are frozen, so their polarisation is left out. The atoms described are any H, any hydroxyl's O, the nearest metal to any H on metal and, where electrons are trapped, the nearby metal or pair of metals whose spheres gain most s electrons in r²SCAN. Beside an H, those must also match the metals that hold the electrons in our DFT code. If that leaves no O or no metal, the most changed one is added, which is that within 4 Å whose 1s level the defect moves most, up or down. In, Ga and Zn count as bonded to O within 2.65, 2.35 and 2.5 Å, and to H within 2.45, 2.2 and 2.25, and H to O within 1.3.", "film's_making": "The film is modelled by 8 cubic, periodic and stoichiometric cells of 168 atoms, with no surface and no hydrogen of their own. A learned potential cooled each from a melt, at 30 K/ps from 1,900 to 700 K, at no pressure. Most compositions were cooled more slowly, but those like this one then tend to crystallise. r²SCAN relaxed the cells to zero pressure, though a cube keeps a shear stress of about 1 GPa, and aged them: it put a vacancy (neutral, and +2) or a proton at each O, or a hydride beside each metal atom, relaxed, undid that and relaxed again, and kept any form that was over 0.04 eV lower with no O–O or metal–metal bond. A wider search can still find lower ones. A sputtered or ALD film isn't made so, and its structure may differ.", "known_errors": "Against PySCF's r²SCAN with all electrons in 11 small molecules, the gradients at In, Ga and Zn were on average 10 to 12% too small with the usual potentials, and 2 to 4% with semicore ones, which free the next s and p shells. With either they were about 4% too small at O, and 3% too large at H. In four cells of amorphous InGaZnO₄, semicore potentials raised In's by 10%, Ga's by 9% and Zn's by 4%. No value here is corrected for that. In five defects' cells with the usual potentials, a cutoff of 600 eV or four k-points moved an element's in r²SCAN by under 1% on average. No larger cell was tried, and no second code has repeated a film.", "lab_check": "Against seven measured couplings of Zn, Ga and O in crystalline oxides and hydroxides, r²SCAN's median miss was 20%, which misses our bar of 15%, LAK's 20% and HSE06's 18%. r²SCAN's were 20 to 26% too small at three Ga, 43% at the one Zn, and up to 17% too large at three O. With semicore potentials, which we tried afterwards, its median miss was 18%. We found none at In or H, or in a film.", "series": "Quadrupole couplings: oxygen vacancies in amorphous In–Zn oxide (In:Zn = 2:1)", "cell": {"name": "cell 2, site 93", "atoms_with_no_defect": "In48 Zn24 O96", "side_Å": 13.0, "film's_density_g/cm³": 6.48}, "charge": "+2", "metals_about_the_vacant_site_in_the_perfect_film": "In4", "atoms_within_4_Å_of_the_defect_or_described_below,_by_their_numbers_in_this_cell,_xyz_in_Å": "the vacant site: 0.00 0.00 0.00; O 153: -0.23 1.54 0.56; O 130: -0.27 -1.66 0.86; In 45: 0.43 -1.66 -1.07; In 2: -1.48 -0.15 1.44; In 0: -0.50 1.70 -1.52; O 145: 1.05 0.31 -2.11; In 47: 1.78 1.38 1.25; O 129: -2.07 0.43 -1.98; O 90: 2.44 -1.70 -0.77; O 164: 2.46 -0.62 1.87; O 135: -0.30 0.15 3.23; O 158: -0.80 -1.84 -2.75; In 26: 0.87 -1.88 2.71; O 154: -3.00 1.26 1.31; O 138: 3.18 1.51 -0.22; O 86: -3.48 -1.14 -0.55; Zn 60: 0.22 -0.33 -3.77; In 39: 3.39 0.11 -1.72; O 115: -2.43 2.83 -0.79; In 13: -1.85 3.19 1.26; In 12: -3.73 1.01 -0.76", "about_this_form": ["A wider search in r²SCAN has since found a lower form at this site and charge."], "nuclei": [{"nucleus": "¹⁷O of atom 145", "is": "the most changed O within 4 Å", "neighbours_(and_how_many_O_each_metal_has)": "Zn at 1.96 Å (4 O), In at 2.16 Å (5 O), In at 2.31 Å (5 O), In at 2.38 Å (6 O)", "from_the_defect_Å": 2.37, "in_the_perfect_film": "Zn at 1.90 Å (4 O), In at 2.10 Å (5 O), In at 2.15 Å (6 O)", "moved_from_there_Å": 0.76, "in_the_perfect_film_in_r²SCAN": {"C_Q_MHz": 4.81, "η": 0.69}, "C_Q_MHz": {"r²SCAN": -1.48, "LAK": -1.36, "HSE06": -1.62}, "η": {"r²SCAN": 0.62, "LAK": 0.48, "HSE06": 0.55}}, {"nucleus": "¹¹⁵In of atom 0", "is": "the most changed metal within 4 Å", "neighbours": "O at 2.07, 2.07, 2.11, 2.16 and 2.36 Å; nearest metal Zn at 3.11 Å", "from_the_defect_Å": 2.34, "in_the_perfect_film": "O at 2.10, 2.12, 2.12, 2.14 and 2.18 Å; nearest metal Zn at 2.94 Å", "moved_from_there_Å": 0.35, "in_the_perfect_film_in_r²SCAN": {"C_Q_MHz": -108, "η": 0.59}, "C_Q_MHz": {"r²SCAN": -197, "LAK": -195, "HSE06": -210}, "η": {"r²SCAN": 0.54, "LAK": 0.54, "HSE06": 0.56}}], "other_atoms_within_4_Å": {"columns": "the atom (and its neighbours), its distance from the defect in Å, C_Q in MHz in the perfect film in r²SCAN, the same here in r²SCAN, LAK and HSE06, and η here in r²SCAN", "rows": ["O 153 (In4) 1.65 -1.86 2.44 2.25 2.61 0.63", "O 130 (In3) 1.89 3.93 5.47 5.07 5.74 0.23", "In 45 (5 O) 2.02 179 245 245 258 0.84", "In 2 (5 O, was 6 O) 2.07 301 -311 -309 -329 0.41", "In 47 (5 O) 2.58 113 -164 -162 -172 0.93", "O 129 (In4) 2.90 -1.74 1.78 1.72 1.83 0.70", "O 90 (In4) 3.07 -2.02 -2.41 -2.20 -2.58 0.82", "O 164 (In4) 3.16 -1.94 -2.16 -2.14 -2.21 0.54", "O 135 (In4) 3.25 2.20 -1.98 -1.86 -2.11 0.83", "O 158 (In3Zn) 3.40 3.02 3.28 3.13 3.41 0.27", "In 26 (6 O) 3.41 218 206 205 216 0.43", "O 154 (In4) 3.50 1.63 1.30 1.31 1.30 0.43", "O 138 (In2Zn) 3.52 5.17 5.04 4.60 5.34 0.14", "O 86 (In3, was In4) 3.70 1.45 3.13 2.73 3.46 0.02", "Zn 60 (4 O) 3.79 19.6 22.9 23.4 23.5 0.41", "In 39 (6 O) 3.80 189 -244 -242 -256 0.58", "O 115 (In4, was In3) 3.81 2.65 1.39 1.30 1.48 0.60", "In 13 (6 O, was 5 O) 3.90 282 336 334 353 0.46", "In 12 (6 O) 3.94 66 79 78 84 0.75"]}, "run_times": ["r²SCAN ground state, with core levels and field gradients, in VASP, 2 runs (167 to 168 atoms): 436 to 731 s each on 16 vCPUs (AMD EPYC).", "LAK ground state, with core levels and field gradients, in VASP (167 atoms): 1,133 s on 16 vCPUs (AMD EPYC).", "HSE06 ground state, with core levels and field gradients, in VASP (167 atoms): 2,111 s on 16 vCPUs (AMD EPYC)."]}